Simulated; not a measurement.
{"formula": "AgMnSe2", "space_group": "R3m", "property": "relaxed structure and formation energy", "method": {"name": "r²SCAN", "program": "dft", "known_error": "On magnetic metals in our tests, it missed measured formation enthalpies by 0.08 eV per atom and volumes by 2% on average. Its competing phases and elements may have used any of our builds. Put on one zero, their energies agreed within 0.13 meV per atom in nine of ten, but about one magnetic run in fifty ended in another state."}, "notes": ["A learned potential took the relaxation's first steps, and DFT finished it. No distortion of lower symmetry was looked for, except any that an order of spins or orbitals brings, so the crystal may be unstable against one.", "The hull is built from a list of measured and predicted phases of these elements, in the same method. Most of those were relaxed by a learned potential and then loosely by DFT, which in a few left the potential's cell as it was.", "In our tests the cohesive energies of 22 transition metals missed by 0.4 eV per atom on average, and a compound carries its elements' errors in proportion.", "The states at the Fermi level are averaged over about 0.1 eV.", "A label such as Se1 counts that element's sites, in the structure's order.", "The formation energy is relative to fcc Ag, antiferromagnetic δ-Mn (lower in r²SCAN than its usual form) and trigonal Se.", "Our list of phases has no other structure of this formula, so none was compared.", "Without a U, r²SCAN can turn an insulating sulfide or selenide with moments into a metal, as r²SCAN did GaV₄S₈ in our tests, though most such metals had no gap in HSE06 either.", "r²SCAN can give a metal moments that are too large, or that the real one lacks, and can choose the wrong order."], "caution": "Some of these results are doubtful; see the notes after them.", "structure": {"cell": {"a": 3.787, "c": 21.099}, "sites": [["Ag", "3a", 0, 0, 0], ["Mn", "3a", 0, 0, 0.1501], ["Se", "3a", 0, 0, 0.4128], ["Se", "3a", 0, 0, 0.8803]], "relaxed_in": "r²SCAN", "before_relaxation": {"source": "a calculated one from the Alexandria database", "space_group": "R3m", "cell": {"a": 3.802, "c": 21.133}, "sites": [["Ag", "3a", 0, 0, 0], ["Mn", "3a", 0, 0, 0.1497], ["Se", "3a", 0, 0, 0.4138], ["Se", "3a", 0, 0, 0.8793]]}}, "values": {"formation_energy_eV_per_atom": -0.507, "energy_above_hull_meV_per_atom": 30, "cohesive_energy_eV_per_atom": 3.3, "band_gap_eV": 0.0, "states_at_fermi_level_per_eV_per_atom": 0.4, "unenhanced_sommerfeld_coefficient_mJ_per_K2_per_mol_of_atoms": 0.94, "density_g_per_cm3": 6.1, "volume_Å3_per_atom": 21.84, "magnetic_order": "ferromagnetic", "kind_of_order_is_decided_in_this_method": true, "net_moment_μB_per_formula_unit": 4.0, "dimensions_of_bonding": 3, "is_polar": true, "nearest_neighbours_Å": {"Ag–Se": 2.52, "Mn–Se": 2.56}, "neighbours": {"Ag": "4 Se (1 at 2.52 and 3 at 2.76 Å) [AgSe₄, with angles of 87 and 127°]", "Mn": "6 Se (3 at 2.56 and 3 at 2.65 Å) [MnSe₆ octahedron, angles 87 to 95°]", "Se1": "3 Mn at 2.65 Å and 3 Ag at 2.76 Å", "Se2": "1 Ag at 2.52 Å and 3 Mn at 2.56 Å"}, "shortest_distances_of_other_pairs_Å": {"Ag–Mn": 3.17, "Ag–Ag": 3.79, "Mn–Mn": 3.79}, "lowest_mixture_of_other_formulas": [{"formula": "Ag2Se", "space_group": "P2_12_12_1", "share_of_atoms": 0.375, "formation_energy_eV_per_atom": -0.132, "structure_is_from": "the Materials Project"}, {"formula": "MnSe2", "space_group": "P-3m1", "share_of_atoms": 0.375, "formation_energy_eV_per_atom": -0.675, "structure_is_by_analogy": true}, {"formula": "MnSe", "space_group": "F-43m", "share_of_atoms": 0.25, "formation_energy_eV_per_atom": -0.94, "structure_is_from": "the Materials Project"}], "energy_above_that_mixture_meV_per_atom": 30}, "notes_on_the_results": {"notes": ["Through its 4 Se, Ag shares a face with 1 Mn, and corners with 6 Ag (Ag–Se–Ag 87°) and 9 Mn. Through its 6 Se, Mn shares a face with 1 Ag, edges with 6 Mn, and corners with 9 Ag.", "The MnSe₂ in the mixture lies 46 meV per atom below a measured form, which is in space group Pa-3 (COD 1010097).", "The MnSe in the mixture lies 40 meV per atom below its usual form, which is in space group Fm-3m (COD 1541251).", "The relaxed crystal is itself among the listed phases, one built by analogy with a form of AgCrSe₂.", "The Mn ions lie on a symmetry axis and, by a rough count from the net moment, may have their d level partly filled, and no run started from a Jahn–Teller distortion that alternates from ion to ion. So r²SCAN could have missed a gap that needs such a distortion, or an order of the orbitals or charges."]}, "run_times": {"relaxation_and_ground_state": ["The learned potential PET-OMat, first guess at the structure, which DFT may not use (4 atoms): 13 s on 4 vCPUs (AMD EPYC).", "r²SCAN single point, 7 runs (spin-polarised): from 8 s (4 atoms, 108 k-points) to 32 s (8 atoms, 200 k-points, light settings) on 4 vCPUs, summing to 2.4 min.", "r²SCAN single point, 3 runs (spin-polarised): from 11 s (8 atoms, 675 k-points) to 52 s (16 atoms, 400 k-points, light settings) on 16 vCPUs (AMD EPYC), summing to 90 s.", "r²SCAN relaxation (4 atoms, 500 k-points, spin-polarised, 5 steps): 31 s on 4 vCPUs (Intel Xeon).", "r²SCAN relaxation, 2 runs (spin-polarised, 5 steps): 14 s (8 atoms, 256 k-points) and 35 s (4 atoms, 2,916 k-points) on 16 vCPUs (AMD EPYC).", "r²SCAN single point with band energies, 2 runs (4 atoms, 2,916 k-points, spin-polarised): 24 s (bands at 8 k-points) and 27 s (bands at 300 k-points) on 16 vCPUs (AMD EPYC).", "Together these used 63 vCPU-minutes."]}}